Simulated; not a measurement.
{"material": "amorphous SiO₂/largely crystalline HfO₂ with an oxide layer of 75% Ga and 25% Al", "family": "dipole layers between amorphous silica and largely crystalline hafnia", "design": {"dopant": "Al", "codopant": "Ga", "share": 75}, "added_cations_1e14_per_cm2": {"Al": 1.81, "Ga": 5.44}, "method": "Learned potentials made this structure. NEP89 quenched the two films, and PET-MAD relaxed them, and then, with every mass set to 25 u, melted the middle of the stack at 5000 K, held it at 3200 K for 4.5 ps, cooled it to 1400 K in 9 ps and then to 100 K, and relaxed it. r²SCAN at 500 eV (PAW, Γ point, dipole correction) then relaxed it for up to 12 steps, towards 0.12 eV/Å. Atoms tagged 0 stayed where the potentials put them, and those tagged 2 moved as one body. The undoped stacks' and crystalline oxides' values were calculated beforehand in the DFT code, with the same PAW files. A threshold shift is the vacuum step of a blank, which is the same stack with a layer of HfO₂, less this stack's.", "check_against_measurements": "This method missed its check: for six elements, differences between mean shifts were 0.32 V off, where 0.25 was allowed and predicting no change gives 0.44. That supports a large change's direction, and not its size. The other quantities are unchecked. Measured with Al alone, in other stacks: +40 mV for each 10¹⁴/cm² (Suarez-Segovia et al., IEEE Electron Device Letters), and +0.12 V for 0.56 nm of its oxide (Zheng et al., IEEE Transactions on Electron Devices, 2022). No measured shift was compared for Ga.", "limits": "There is no silicon channel, gate metal or fixed charge, and the layer was put at the interface by hand. The potentials have no explicit long-range electrostatics. PET-MAD's energies favour large dipoles more than r²SCAN's do, so it probably exaggerates differences between layers. The slab's free faces can set its gap. The melt's height is fixed by an assumed volume for each oxide, which the added thickness mostly repeats.", "note": "This is one small glass. Its step scatters from glass to glass by 0.6 to 1.2 V, depending on the layer, so only the mean of many is a prediction. A state's shares are as the DFT code divides it among the atoms, and another division would give other shares.", "zero_of_the_shifts": "The blank only adds HfO₂ to HfO₂, which should shift nothing, yet its vacuum step lies 0.26 ± 0.05 V from that of the stack with no layer, for an unknown cause. So the zero of these shifts is unsure by about that much, and those from the blank were mostly more negative than the measured ones.", "threshold_shift_of_all_cells_V": {"mean": 0.098, "standard_error": 0.073, "cells": 128, "mean_from_the_stack_with_no_layer": 0.363}, "r2SCAN": {"vacuum_step_hafnia_less_silica_eV": -1.482, "slab_gap_eV": 4.236, "highest_filled_state_shares": {"Si": 0.01, "O": 0.94, "Hf": 0.01, "Ga": 0.04, "Al": 0.0}, "lowest_empty_state_shares": {"Si": 0.04, "O": 0.57, "Hf": 0.13, "Ga": 0.23, "Al": 0.02}, "threshold_shift_V": 0.077, "largest_force_left_eV_per_angstrom": 0.079, "dopants": {"Al": {"effective_coordination_number": 4.06, "oxygen_bond_angstrom": 1.824, "share_of_its_oxygens_on_Si": 0.38, "share_of_its_oxygens_on_Hf": 0.62}, "Ga": {"effective_coordination_number": 3.94, "oxygen_bond_angstrom": 1.86, "share_of_its_oxygens_on_Si": 0.2, "share_of_its_oxygens_on_Hf": 0.75}}, "Si_O_Si_bridges": 45, "oxygens_on_one_Si": 6, "O_O_bonds": 0}, "structure_from_the_learned_potentials": {"cell_angstrom": [10.5, 10.5, 28.0], "elements": "Si O Si O O Si Si O Si O O O O Si O Si O O O O Si O Si O O Si Si Si O O O O Si O O Si O O O Si O O O Si O Si O O O O O O O Si Si O O O O O O O Si Si Si O Si O O Si O O O Hf O O O Hf Hf O Hf O O O O O O O O O O Hf O O O Hf O O O Hf O O O O O Hf O O O Hf O Hf O Hf Hf O Hf O O O O O Hf Hf O Hf Hf O O O Hf O Hf Hf O O Hf O O O Hf O Hf Hf O O Ga Ga Ga Al O O Ga Ga Al Ga O O O O O O O O", "tags": "00001100011011111111101000011110101011010100110101001100111000000000110012211121221212212221111111212211222122122122121112221111221221122122211111111111111111111111", "positions_angstrom": [[4.75, 7.036, 8.447], [2.42, 5.132, 5.701], [0.911, 1.338, 5.966], [9.968, 1.146, 5.197], [8.575, 0.772, 12.22], [7.256, 5.495, 9.162], [4.015, 5.354, 6.079], [6.361, 6.863, 8.657], [9.177, 10.267, 5.63], [9.987, 8.099, 9.384], [5.257, 1.84, 11.246], [8.077, 5.046, 7.8], [1.782, 3.983, 12.273], [4.009, 1.028, 10.578], [4.419, 4.078, 12.303], [9.631, 8.354, 10.939], [3.05, 4.656, 10.122], [0.715, 4.41, 15.553], [4.461, 0.761, 9.041], [2.022, 8.778, 9.38], [1.731, 4.713, 9.183], [4.184, 5.686, 7.688], [3.123, 8.55, 10.574], [8.884, 2.545, 7.912], [4.571, 6.675, 5.291], [6.017, 2.934, 6.054], [1.333, 4.062, 6.295], [6.477, 2.762, 10.605], [2.51, 7.818, 11.853], [10.377, 7.025, 11.684], [3.623, 10.034, 11.085], [9.097, 10.41, 7.27], [0.446, 3.502, 11.512], [2.568, 8.235, 5.31], [2.897, 2.197, 10.684], [8.727, 3.839, 6.939], [0.013, 9.647, 11.486], [6.983, 1.573, 9.573], [7.56, 3.459, 5.849], [9.145, 5.811, 11.852], [10.188, 4.301, 6.301], [6.41, 4.182, 9.718], [1.618, 2.688, 5.46], [0.97, 7.788, 8.663], [1.37, 6.251, 8.851], [9.846, 0.666, 11.259], [4.386, 8.223, 7.387], [0.315, 1.902, 11.629], [6.209, 0.022, 7.306], [9.609, 0.712, 9.678], [0.701, 8.116, 7.128], [10.209, 9.089, 5.11], [0.486, 4.015, 9.975], [3.134, 3.654, 11.427], [6.171, 10.5, 5.676], [0.667, 1.459, 7.566], [8.268, 5.834, 10.465], [6.996, 3.367, 12.033], [4.21, 7.544, 9.889], [5.818, 1.536, 5.214], [7.659, 10.104, 5.1], [1.819, 3.884, 7.816], [4.148, 8.184, 5.764], [5.887, 1.155, 8.416], [1.2, 8.951, 5.824], [4.926, 4.071, 5.661], [9.696, 1.158, 8.156], [5.078, 9.391, 5.175], [9.735, 4.34, 12.176], [5.81, 3.789, 13.102], [1.77, 10.483, 5.836], [5.759, 2.565, 7.625], [1.44, 4.375, 19.223], [4.212, 2.509, 22.476], [0.212, 9.513, 20.887], [3.736, 6.334, 17.771], [1.214, 9.292, 17.113], [5.406, 9.67, 18.756], [6.878, 7.759, 21.373], [6.636, 9.638, 17.219], [4.215, 6.008, 22.475], [3.069, 0.76, 22.898], [7.024, 7.979, 15.027], [5.511, 7.758, 22.845], [3.624, 9.156, 17.972], [0.214, 6.011, 20.887], [5.463, 9.512, 20.889], [2.989, 0.838, 15.663], [0.26, 4.259, 22.842], [7.988, 2.509, 21.084], [7.991, 6.009, 21.082], [2.502, 4.487, 17.257], [6.656, 5.795, 16.987], [7.879, 1.012, 15.268], [0.122, 1.383, 14.441], [5.447, 5.805, 18.691], [1.738, 2.505, 17.492], [1.338, 0.591, 19.221], [8.319, 4.259, 22.895], [10.431, 5.977, 18.795], [5.46, 2.51, 20.889], [3.071, 7.76, 22.897], [9.153, 9.433, 16.862], [6.263, 7.725, 18.984], [0.209, 2.508, 20.885], [9.464, 2.508, 22.472], [3.068, 4.26, 22.9], [6.672, 2.573, 17.094], [5.51, 4.258, 22.845], [9.467, 9.508, 22.476], [6.67, 0.801, 19.227], [9.464, 6.008, 22.472], [0.262, 0.76, 22.844], [6.837, 4.164, 15.716], [1.627, 4.259, 21.371], [2.741, 9.51, 21.085], [2.566, 0.525, 17.588], [5.463, 6.009, 20.888], [0.643, 6.908, 14.304], [1.327, 7.835, 19.333], [4.205, 4.033, 18.479], [8.321, 0.761, 22.9], [4.214, 9.51, 22.474], [6.877, 0.759, 21.374], [3.675, 3.84, 15.824], [10.311, 9.436, 18.772], [7.624, 7.805, 16.88], [9.308, 0.671, 18.896], [2.738, 2.51, 21.087], [2.742, 6.008, 21.085], [5.552, 2.598, 18.785], [5.511, 0.761, 22.847], [1.627, 0.759, 21.37], [0.064, 8.5, 15.568], [8.168, 8.345, 11.636], [7.989, 9.51, 21.091], [1.629, 7.759, 21.371], [4.264, 1.021, 18.458], [8.32, 7.756, 22.899], [0.262, 7.761, 22.843], [6.877, 4.259, 21.371], [6.64, 4.268, 19.325], [7.978, 0.817, 17.215], [0.075, 2.571, 18.725], [1.45, 9.3, 14.092], [8.667, 6.224, 13.357], [1.855, 0.613, 14.12], [2.481, 7.686, 17.891], [10.204, 2.902, 15.479], [1.218, 7.888, 12.953], [6.264, 5.037, 14.011], [9.332, 9.17, 14.101], [8.961, 0.513, 13.976], [3.841, 2.37, 14.785], [9.956, 5.608, 14.924], [7.992, 7.978, 13.508], [8.733, 4.163, 15.167], [9.625, 2.083, 16.982], [9.497, 4.286, 18.551], [9.214, 7.646, 18.701], [5.653, 2.697, 14.336], [9.331, 6.882, 16.056], [2.988, 1.75, 13.298], [1.272, 6.314, 17.254]]}, "structure_after_r2SCAN": {"cell_angstrom": [10.5, 10.5, 28.0], "elements": "Si O Si O O Si Si O Si O O O O Si O Si O O O O Si O Si O O Si Si Si O O O O Si O O Si O O O Si O O O Si O Si O O O O O O O Si Si O O O O O O O Si Si Si O Si O O Si O O O Hf O O O Hf Hf O Hf O O O O O O O O O O Hf O O O Hf O O O Hf O O O O O Hf O O O Hf O Hf O Hf Hf O Hf O O O O O Hf Hf O Hf Hf O O O Hf O Hf Hf O O Hf O O O Hf O Hf Hf O O Ga Ga Ga Al O O Ga Ga Al Ga O O O O O O O O", "tags": "00001100011011111111101000011110101011010100110101001100111000000000110012211121221212212221111111212211222122122122121112221111221221122122211111111111111111111111", "positions_angstrom": [[4.75, 7.036, 8.447], [2.42, 5.132, 5.701], [0.911, 1.338, 5.966], [9.968, 1.146, 5.197], [8.457, 0.767, 12.148], [7.233, 5.482, 9.142], [4.015, 5.354, 6.079], [6.361, 6.863, 8.657], [9.177, 10.267, 5.63], [9.99, 8.085, 9.381], [5.209, 1.823, 11.233], [8.077, 5.046, 7.8], [1.749, 3.927, 12.251], [3.974, 0.998, 10.558], [4.347, 4.044, 12.263], [9.582, 8.347, 10.92], [3.008, 4.655, 10.107], [0.523, 4.296, 15.502], [4.463, 0.737, 9.032], [2.021, 8.776, 9.375], [1.693, 4.714, 9.174], [4.184, 5.686, 7.688], [3.101, 8.519, 10.579], [8.884, 2.545, 7.912], [4.571, 6.675, 5.291], [6.017, 2.934, 6.054], [1.333, 4.062, 6.295], [6.425, 2.759, 10.602], [2.458, 7.773, 11.84], [10.317, 7.012, 11.683], [3.612, 10.0, 11.075], [9.097, 10.41, 7.27], [0.397, 3.486, 11.499], [2.568, 8.235, 5.31], [2.858, 2.17, 10.614], [8.727, 3.839, 6.939], [-0.075, 9.652, 11.473], [6.967, 1.581, 9.583], [7.56, 3.459, 5.849], [9.092, 5.791, 11.819], [10.188, 4.301, 6.301], [6.378, 4.18, 9.715], [1.618, 2.688, 5.46], [0.97, 7.788, 8.663], [1.354, 6.249, 8.84], [9.765, 0.661, 11.243], [4.386, 8.223, 7.387], [0.227, 1.898, 11.623], [6.209, 0.022, 7.306], [9.572, 0.706, 9.662], [0.701, 8.116, 7.128], [10.209, 9.089, 5.11], [0.447, 4.016, 9.967], [3.082, 3.619, 11.372], [6.171, 10.5, 5.676], [0.667, 1.459, 7.566], [8.263, 5.801, 10.421], [6.929, 3.353, 12.039], [4.196, 7.519, 9.892], [5.818, 1.536, 5.214], [7.659, 10.104, 5.1], [1.819, 3.884, 7.816], [4.148, 8.184, 5.764], [5.887, 1.155, 8.416], [1.2, 8.951, 5.824], [4.926, 4.071, 5.661], [9.696, 1.158, 8.156], [5.078, 9.391, 5.175], [9.712, 4.342, 12.183], [5.713, 3.745, 13.083], [1.77, 10.483, 5.836], [5.759, 2.565, 7.625], [1.118, 4.28, 19.077], [3.863, 2.41, 22.347], [-0.137, 9.413, 20.758], [3.448, 6.227, 17.623], [0.928, 9.245, 17.009], [5.105, 9.564, 18.631], [6.529, 7.66, 21.244], [6.347, 9.524, 17.097], [3.866, 5.908, 22.346], [2.72, 0.66, 22.768], [6.801, 7.915, 14.886], [5.162, 7.658, 22.716], [3.324, 9.048, 17.87], [-0.135, 5.912, 20.758], [5.113, 9.412, 20.76], [2.813, 0.754, 15.591], [-0.09, 4.159, 22.713], [7.639, 2.41, 20.955], [7.641, 5.91, 20.953], [2.208, 4.392, 17.073], [6.413, 5.716, 16.893], [7.636, 0.906, 15.144], [-0.028, 1.243, 14.39], [5.148, 5.705, 18.564], [1.446, 2.402, 17.364], [1.017, 0.514, 19.105], [7.969, 4.16, 22.766], [10.128, 5.881, 18.655], [5.11, 2.411, 20.76], [2.721, 7.661, 22.768], [8.88, 9.32, 16.743], [5.939, 7.625, 18.892], [-0.14, 2.409, 20.755], [9.115, 2.409, 22.343], [2.719, 4.16, 22.771], [6.405, 2.451, 16.992], [5.161, 4.159, 22.716], [9.117, 9.409, 22.346], [6.359, 0.692, 19.103], [9.114, 5.909, 22.343], [-0.087, 0.661, 22.715], [6.693, 4.062, 15.684], [1.278, 4.16, 21.242], [2.391, 9.411, 20.956], [2.269, 0.434, 17.484], [5.113, 5.909, 20.759], [0.487, 6.768, 14.258], [1.022, 7.741, 19.198], [3.923, 3.92, 18.298], [7.971, 0.662, 22.77], [3.865, 9.41, 22.345], [6.528, 0.66, 21.245], [3.377, 3.738, 15.655], [9.999, 9.345, 18.653], [7.351, 7.711, 16.744], [8.988, 0.566, 18.781], [2.388, 2.411, 20.957], [2.392, 5.909, 20.956], [5.247, 2.491, 18.66], [5.161, 0.662, 22.717], [1.278, 0.659, 21.241], [-0.165, 8.383, 15.48], [8.093, 8.304, 11.548], [7.64, 9.41, 20.962], [1.28, 7.66, 21.242], [3.962, 0.907, 18.36], [7.971, 7.657, 22.77], [-0.088, 7.661, 22.714], [6.527, 4.16, 21.242], [6.32, 4.163, 19.198], [7.691, 0.697, 17.092], [-0.22, 2.486, 18.599], [1.288, 9.156, 14.058], [8.51, 6.176, 13.281], [1.712, 0.464, 14.052], [2.203, 7.58, 17.77], [10.03, 2.774, 15.397], [1.161, 7.729, 12.946], [6.137, 4.983, 14.014], [9.146, 9.093, 14.014], [8.783, 0.432, 13.901], [3.669, 2.261, 14.666], [9.772, 5.502, 14.857], [7.809, 7.917, 13.399], [8.574, 4.052, 15.076], [9.356, 1.965, 16.864], [9.184, 4.195, 18.388], [8.91, 7.546, 18.583], [5.495, 2.641, 14.29], [9.08, 6.771, 15.946], [2.866, 1.554, 13.189], [0.978, 6.252, 17.119]]}, "run_times": ["melt and quench of 2 cells with the learned potential PET-MAD, 64 runs (164 atoms): 2,758 to 4,999 s each on 4 vCPUs (AMD EPYC, Intel Xeon).", "r²SCAN relaxation, 128 runs (164 atoms): 114 to 558 s each on 16 vCPUs (AMD EPYC, Intel Xeon).", "HSE06 single point, 4 runs (164 atoms): 427 to 525 s each on 16 vCPUs (AMD EPYC)."]}